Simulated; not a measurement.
{"series": "Atoms on a site of S, beside another of the same across the layer, in monolayer HfS₂", "what_changes": "what is put in", "about": "These values are gathered from the members' own records, and the series may have further members that aren't given here. A pair of members is compared in the methods that have both. The methods disagree on it if two put it in opposite orders, each by more than any stated margin, and it's otherwise too close to tell if one is within that margin. Signs are counted likewise. A percentage is null where the mean size is within the margin. Agreement between methods doesn't show that they're right.", "quantities": [{"quantity": "the neutral defect's formation energy, with every element from its own phase, in eV", "methods_and_checks": ["Plane-wave DFT, of single defects or pairs in free-standing monolayers, in cells of 72 to 252 sites at Γ, with no spin–orbit coupling. Each charge's lowest shape and spin was searched for, and charged cells are corrected to a lone defect. HSE06, r²SCAN+rVV10 and rev-vdW-DF2 are relaxed on their own lattices. The screened hybrid, whose exact exchange follows the sheet's screening, is a single point on HSE06's structure. X_Y is X on a site of Y, v a vacancy, ad an adatom and i an interstitial. The levels missed their lab check, by about 15% of the gap against 12 that were measured on substrates, and ordered those no better than chance. HSE06's type of doping was right in 24 of 26 cases. No formation energy was checked against a measurement."], "members": [{"member": "C_S–C_S(across)", "HSE06": 7.16, "r²SCAN+rVV10": 7.23, "rev-vdW-DF2": 6.77}, {"member": "N_S–N_S(across)", "note": "The defect overlaps its images, so this value depends on the cell's size. In r²SCAN+rVV10 it moves by +0.43 eV from Γ to the zone's boundary. In r²SCAN+rVV10 and rev-vdW-DF2 a carrier spreads over the cell, unlike in HSE06. At the charge 0, r²SCAN+rVV10 has another shape or spin than HSE06, and rev-vdW-DF2 starts from that.", "HSE06": 4.18, "r²SCAN+rVV10": 3.63, "rev-vdW-DF2": 2.99}, {"member": "O_S–O_S(across)", "HSE06": -4.7, "r²SCAN+rVV10": -5.13, "rev-vdW-DF2": -5.18}, {"member": "Cl_S–Cl_S(across)", "note": "A carrier spreads over the cell, so this value depends on the cell's size. In r²SCAN+rVV10 it moves by +0.15 eV from Γ to the zone's boundary.", "HSE06": 0.45, "r²SCAN+rVV10": -0.35, "rev-vdW-DF2": -0.59}], "agreement": {"margin": 0.1, "all methods": {"on_each_member's_sign": {"agree": 3, "disagree": 1}, "on_each_pair's_order": {"agree": 6, "disagree": 0}}, "r²SCAN+rVV10 against HSE06": {"on_each_member's_sign": {"agree": 3, "disagree": 1}, "on_each_pair's_order": {"agree": 6, "disagree": 0}, "mean_difference": -0.427, "mean_absolute_difference_as_percent_of_the_mean_size": 11.2, "mean_absolute_difference_in_changes_between_members_as_percent_of_their_mean_size": 6.9}, "rev-vdW-DF2 against HSE06": {"on_each_member's_sign": {"agree": 3, "disagree": 1}, "on_each_pair's_order": {"agree": 6, "disagree": 0}, "mean_difference": -0.775, "mean_absolute_difference_as_percent_of_the_mean_size": 18.8, "mean_absolute_difference_in_changes_between_members_as_percent_of_their_mean_size": 7.5}}}, {"quantity": "the (+1/0) level, in eV above the middle of each method's own gap", "methods_and_checks": ["Plane-wave DFT, of single defects or pairs in free-standing monolayers, in cells of 72 to 252 sites at Γ, with no spin–orbit coupling. Each charge's lowest shape and spin was searched for, and charged cells are corrected to a lone defect. HSE06, r²SCAN+rVV10 and rev-vdW-DF2 are relaxed on their own lattices. The screened hybrid, whose exact exchange follows the sheet's screening, is a single point on HSE06's structure. X_Y is X on a site of Y, v a vacancy, ad an adatom and i an interstitial. The levels missed their lab check, by about 15% of the gap against 12 that were measured on substrates, and ordered those no better than chance. HSE06's type of doping was right in 24 of 26 cases. No formation energy was checked against a measurement."], "members": [{"member": "C_S–C_S(across)", "note": "HSE06's gap is 2.18 eV.", "HSE06": -0.09, "screened hybrid": -0.09, "r²SCAN+rVV10": -0.12, "rev-vdW-DF2": -0.16}, {"member": "N_S–N_S(across)", "note": "HSE06's gap is 2.18 eV. The defect overlaps its images, so this value depends on the cell's size. In r²SCAN+rVV10 it moves by +0.34 eV from Γ to the zone's boundary. In r²SCAN+rVV10, rev-vdW-DF2 and r²SCAN+rVV10 with spin–orbit coupling a carrier spreads over the cell, unlike in HSE06. At the charge 0, r²SCAN+rVV10 has another shape or spin than HSE06, and rev-vdW-DF2 starts from that.", "HSE06": -0.66, "screened hybrid": -0.73, "r²SCAN+rVV10": -1.03, "rev-vdW-DF2": -1.43}, {"member": "O_S–O_S(across)", "note": "No such level was found in or near the gap."}, {"member": "Cl_S–Cl_S(across)", "note": "HSE06's gap is 2.18 eV. A carrier spreads over the cell, so this is a shallow, band-like level whose depth is mostly set by the cell's size, above all in the screened hybrid. In r²SCAN+rVV10 it moves by +0.06 eV from Γ to the zone's boundary.", "HSE06": 0.79, "screened hybrid": 0.82, "r²SCAN+rVV10": 0.55, "rev-vdW-DF2": 0.37}], "agreement": {"margin": 0.1, "all methods": {"on_each_member's_sign": {"agree": 2, "disagree": 0, "too_close_to_tell": 1}, "on_each_pair's_order": {"agree": 3, "disagree": 0}}, "screened hybrid against HSE06": {"on_each_member's_sign": {"agree": 2, "disagree": 0, "too_close_to_tell": 1}, "on_each_pair's_order": {"agree": 3, "disagree": 0}, "mean_difference": -0.0133, "mean_absolute_difference_as_percent_of_the_mean_size": 6.5, "mean_absolute_difference_in_changes_between_members_as_percent_of_their_mean_size": 6.9}, "r²SCAN+rVV10 against HSE06": {"on_each_member's_sign": {"agree": 2, "disagree": 0, "too_close_to_tell": 1}, "on_each_pair's_order": {"agree": 3, "disagree": 0}, "mean_difference": -0.213, "mean_absolute_difference_as_percent_of_the_mean_size": 41.6, "mean_absolute_difference_in_changes_between_members_as_percent_of_their_mean_size": 23.4}, "rev-vdW-DF2 against HSE06": {"on_each_member's_sign": {"agree": 2, "disagree": 0, "too_close_to_tell": 1}, "on_each_pair's_order": {"agree": 3, "disagree": 0}, "mean_difference": -0.42, "mean_absolute_difference_as_percent_of_the_mean_size": 81.8, "mean_absolute_difference_in_changes_between_members_as_percent_of_their_mean_size": 48.3}}}, {"quantity": "the (0/-1) level, in eV above the middle of each method's own gap", "methods_and_checks": ["Plane-wave DFT, of single defects or pairs in free-standing monolayers, in cells of 72 to 252 sites at Γ, with no spin–orbit coupling. Each charge's lowest shape and spin was searched for, and charged cells are corrected to a lone defect. HSE06, r²SCAN+rVV10 and rev-vdW-DF2 are relaxed on their own lattices. The screened hybrid, whose exact exchange follows the sheet's screening, is a single point on HSE06's structure. X_Y is X on a site of Y, v a vacancy, ad an adatom and i an interstitial. The levels missed their lab check, by about 15% of the gap against 12 that were measured on substrates, and ordered those no better than chance. HSE06's type of doping was right in 24 of 26 cases. No formation energy was checked against a measurement."], "members": [{"member": "C_S–C_S(across)", "note": "HSE06's gap is 2.18 eV.", "HSE06": 0.99, "screened hybrid": 0.93, "r²SCAN+rVV10": 0.8, "rev-vdW-DF2": 0.67}, {"member": "N_S–N_S(across)", "note": "HSE06's gap is 2.18 eV. A carrier spreads over the cell at one of the two charges, so this value depends on the cell's size. In r²SCAN+rVV10 it moves by -0.18 eV from Γ to the zone's boundary. At the charge 0, r²SCAN+rVV10 has another shape or spin than HSE06, and rev-vdW-DF2 starts from that. In HSE06 the charge -1 is never the lowest (negative U).", "HSE06": -0.24, "screened hybrid": -0.44, "r²SCAN+rVV10": -0.59, "rev-vdW-DF2": -0.4}, {"member": "O_S–O_S(across)", "note": "No such level was found in or near the gap."}, {"member": "Cl_S–Cl_S(across)", "note": "No such level was found in or near the gap."}], "agreement": {"margin": 0.1, "all methods": {"on_each_member's_sign": {"agree": 2, "disagree": 0}, "on_each_pair's_order": {"agree": 1, "disagree": 0}}, "screened hybrid against HSE06": {"on_each_member's_sign": {"agree": 2, "disagree": 0}, "on_each_pair's_order": {"agree": 1, "disagree": 0}, "mean_difference": -0.13, "mean_absolute_difference_as_percent_of_the_mean_size": 21.1, "mean_absolute_difference_in_changes_between_members_as_percent_of_their_mean_size": 11.4}, "r²SCAN+rVV10 against HSE06": {"on_each_member's_sign": {"agree": 2, "disagree": 0}, "on_each_pair's_order": {"agree": 1, "disagree": 0}, "mean_difference": -0.27, "mean_absolute_difference_as_percent_of_the_mean_size": 43.9, "mean_absolute_difference_in_changes_between_members_as_percent_of_their_mean_size": 13.0}, "rev-vdW-DF2 against HSE06": {"on_each_member's_sign": {"agree": 2, "disagree": 0}, "on_each_pair's_order": {"agree": 1, "disagree": 0}, "mean_difference": -0.24, "mean_absolute_difference_as_percent_of_the_mean_size": 39.0, "mean_absolute_difference_in_changes_between_members_as_percent_of_their_mean_size": 13.0}}}]}